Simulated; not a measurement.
{"formula": "Tb2Ru3Si5", "space_group": "Ibam", "property": "plasma frequency and Fermi velocity", "method": {"name": "r²SCAN", "program": "Our DFT code and BoltzTraP2 26.3.1", "known_error": "In our tests on 28 metals, its plasma frequencies missed the measured ones by 13% in the median and were mostly too high, most of all in the magnets Fe and FeSn, at 1.7 and 2.6 times the measured."}, "notes": ["BoltzTraP2 interpolated the bands from 6141 irreducible k-points. The sums over the Fermi surface are at 300 K, without spin–orbit coupling. The plasma frequency is Drude's, unscreened. All electrons are taken to have one mean free path λ, which isn't calculated. Correlations that make electrons heavier are left out.", "The remaining notes are on the crystal's structure and ground state.", "A real form can lie above another if it is made at high pressure or temperature. DFT can also misrank two forms, as r²SCAN puts rutile above anatase, and hcp Co above bcc.", "Tb is calculated as trivalent, with its 4f electrons held in the core, so their moment and levels are left out. Its PAW file is pslibrary's, regenerated with an added f projector that was set by agreement with VASP."], "structure": {"cell": {"a": 9.604, "b": 12.097, "c": 5.591}, "sites": [["Tb", "8j", 0.2321, 0.3651, 0], ["Ru", "4a", 0, 0, 0.25], ["Ru", "8j", 0.0933, 0.6456, 0], ["Si", "4b", 0.5, 0, 0.25], ["Si", "8g", 0, 0.2086, 0.25], ["Si", "8j", 0.1674, 0.0964, 0]], "relaxed_in": "r²SCAN", "starting_structure": "a calculated one from the Materials Project"}, "values": {"plasma_frequency_eV": 1.6, "rms_fermi_velocity_1e5_m_per_s": 3.43, "resistivity_times_mean_free_path_1e-16_ohm_m2": 70.6, "lowest_plasma_frequency_eV": 1.06, "highest_plasma_frequency_eV": 2.1, "resistivity_times_mean_free_path_along_best_axis_1e-16_ohm_m2": 45.6, "resistivity_times_mean_free_path_along_worst_axis_1e-16_ohm_m2": 128}, "ground_state": {"method": "r²SCAN", "program": "our DFT code", "energy_above_hull_meV_per_atom": 10, "magnetic_order_without_4f_moments": "none"}, "notes_on_the_results": {"notes": ["The plasma frequency is 2.10 eV along c, 1.46 along a and 1.06 along b, with a root mean square of 1.60. On their own k-mesh, these sums have 0.13 states per eV and atom at the Fermi level.", "The resistivity times λ is 45.6 × 10⁻¹⁶ Ω m² along c, 78.2 along a and 128 along b, with a harmonic mean of 70.6.", "The remaining notes are on the crystal's structure and ground state.", "The crystal lies 10 meV per atom above another structure of this formula, one built by analogy with a form of Sm₂Ru₃Si₅, in space group P4/mnc."]}, "run_times": {"this_property": ["Our DFT code, r²SCAN single point with band energies, 17 runs (20 atoms, 144 k-points): from 12 s (bands at 54 k-points) to 95 s (bands at 1,023 k-points) on 16 vCPUs (AMD EPYC), summing to 16 min.", "BoltzTraP2, band interpolation and Boltzmann transport, 5 runs (20 atoms): from 3 s (5 bands, 54 irreducible k-points) to 20 s (6 bands, 1,976 irreducible k-points) on 4 vCPUs (AMD EPYC), summing to 34 s.", "BoltzTraP2, band interpolation and Boltzmann transport (20 atoms, 6 bands, 6,141 irreducible k-points): 3.1 min on 32 vCPUs (AMD EPYC).", "Together these used 5.8 vCPU-hours."]}}